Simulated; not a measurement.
{"formula": "Ga4SiO8", "space_group": "C2/m", "property": "Seebeck coefficient against doping and temperature", "of": {"carriers": "electrons"}, "method": {"name": "Boltzmann equation at a constant relaxation time, on r²SCAN's bands with spin–orbit coupling", "program": "The DFT code and BoltzTraP2 26.3.1", "known_error": "In our only tests with gaps over 1 eV in r²SCAN, on three oxides and TiCoSb, whose gaps reach 2.2 eV, it fell short of all 14 measured coefficients, typically by a third."}, "notes": ["BoltzTraP2 interpolated the bands from 172 k-points that symmetry leaves distinct, and misses further points near the edges by about 1 meV.", "Each mass is that of one parabolic band with as many electrons and the same conductivity or Seebeck coefficient.", "The values without an axis are for grains of all orientations side by side. In so low a symmetry the axes are the conductivity's principal ones, which are found anew at each doping and temperature.", "While one sign of carrier conducts, the coefficient depends on how the relaxation time changes with energy, and not on its length. The second set of values has scattering in proportion to the density of states, which in doped crystals missed measurements by more, nearly always falling short, and sometimes had the wrong sign.", "The highest power factor is sought among the dopings of 10¹⁷ to 10²¹ per cm³ that give the coefficient the carriers' own sign, and leave the Fermi level within 0.5 eV of the gap.", "Doping only moves the Fermi level in the static crystal's bands, which is crude at 10²¹ per cm³. Phonon drag and polarons are left out, and whether the crystal can be so doped or so heated isn't calculated.", "The remaining notes are on the crystal's structure and ground state.", "The gap in r²SCAN is typically 20 to 30% too narrow, by our tests."], "caution": "Some of these results are doubtful; see the notes after them.", "structure": {"cell": {"a": 12.291, "b": 2.942, "c": 9.311, "beta": 126.2}, "sites": [["Ga", "4i", 0.2435, 0, 0.6434], ["Ga", "4i", 0.461, 0, 0.2774], ["Si", "2a", 0, 0, 0], ["O", "4i", 0.1156, 0, 0.7031], ["O", "4i", 0.1523, 0, 0.2066], ["O", "4i", 0.3544, 0, 0.5367], ["O", "4i", 0.4447, 0, 0.0681]], "relaxed_in": "r²SCAN", "starting_structure": "a calculated one from the Alexandria database"}, "values": {"net_doping_per_cm3": [1e+18, 1e+19, 1e+20, 1e+21], "seebeck_coefficient_microvolt_per_K": {"300 K": [-348, -164, -46, null], "600 K": [-438, -245, -88, null], "900 K": [-492, -296, -124, null]}, "seebeck_coefficient_with_scattering_by_density_of_states_microvolt_per_K": {"300 K": [-299, -124, -26, null], "600 K": [-388, -198, -55, null], "900 K": [-440, -246, -82, null]}, "seebeck_coefficient_by_axis_microvolt_per_K": {"best conducting": {"300 K": [-348, -164, -46, null], "600 K": [-438, -245, -88, null], "900 K": [-492, -297, -124, null]}, "second": {"300 K": [-348, -164, -46, null], "600 K": [-438, -245, -88, null], "900 K": [-492, -296, -124, null]}, "third": {"300 K": [-348, -163, -45, null], "600 K": [-437, -244, -87, null], "900 K": [-491, -295, -122, null]}}, "conductivity_over_relaxation_time_1e18_per_ohm_m_s": {"300 K": [0.086, 0.85, 7.9, null], "600 K": [0.083, 0.83, 7.8, null], "900 K": [0.081, 0.8, 7.6, null]}, "conductivity_over_relaxation_time_by_axis_1e18_per_ohm_m_s": {"best conducting": {"300 K": [0.093, 0.92, 8.5, null], "600 K": [0.09, 0.9, 8.4, null], "900 K": [0.088, 0.87, 8.3, null]}, "second": {"300 K": [0.09, 0.89, 8.2, null], "600 K": [0.087, 0.86, 8.1, null], "900 K": [0.084, 0.84, 7.9, null]}, "third": {"300 K": [0.076, 0.75, 6.9, null], "600 K": [0.073, 0.73, 6.8, null], "900 K": [0.071, 0.7, 6.6, null]}}, "fermi_level_above_the_conduction_band_bottom_eV": {"300 K": [-0.04, 0.04, 0.23, null], "600 K": [-0.13, 0.0, 0.22, null], "900 K": [-0.25, -0.06, 0.2, null]}, "conductivity_mass_in_electron_masses": {"300 K": [0.33, 0.33, 0.36, null], "600 K": [0.34, 0.34, 0.36, null], "900 K": [0.35, 0.35, 0.37, null]}, "seebeck_mass_in_electron_masses": {"300 K": [0.32, 0.32, 0.33, null], "600 K": [0.32, 0.33, 0.33, null], "900 K": [0.33, 0.33, 0.34, null]}, "highest_power_factor_over_relaxation_time_1e10_W_per_m_K2_s": {"300 K": 2.3, "600 K": 6.5, "900 K": 12}, "doping_at_that_power_factor_per_cm3": {"300 K": 2e+19, "600 K": 4e+19, "900 K": 8e+19}, "seebeck_coefficient_at_that_power_factor_microvolt_per_K": {"300 K": -130, "600 K": -134, "900 K": -136}, "gap_of_these_bands_eV": 3.41}, "ground_state": {"method": "r²SCAN", "program": "dft", "energy_above_hull_meV_per_atom": 65, "magnetic_order": "none"}, "notes_on_the_results": {"notes": ["The bands have a gap of 3.41 eV, against a gap of 3.41 eV without spin–orbit coupling.", "Within 0.3 eV of their bottom, the conduction bands have minima at Γ (one valley).", "A null Seebeck coefficient at one doping is where the Fermi level would lie over 0.5 eV beyond the gap, which wasn't calculated."]}, "run_times": {"this_property": ["r²SCAN+SOC single point with band energies, 3 runs (13 atoms, 81 k-points): from 11 s (bands at 42 k-points) to 19 s (bands at 74 k-points) on 16 vCPUs (AMD EPYC), summing to 47 s.", "BoltzTraP2, band interpolation and Boltzmann transport (13 atoms, 7 bands, 172 irreducible k-points): 5 s on 4 vCPUs (AMD EPYC).", "BoltzTraP2, band interpolation and search for valleys (13 atoms, 7 bands, 172 irreducible k-points): 3 s on 4 vCPUs (AMD EPYC).", "Together these used 13 vCPU-minutes."]}}